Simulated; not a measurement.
{"what": "Modifying a surface, as before an etch: O replaced by 2 F, on bare MgO(100)", "coverage": "12 exchanges in the cell, which is 8.5 per nm², or 3/4 for each (1×1) cell of the unreconstructed face", "series": "The coverage changes, through 1, 4, 8, 12 and 16 in the cell.", "method": "Plane-wave PAW DFT in our DFT code, with a smooth cutoff centred on 570 eV, a Γ-centred 2×2 mesh, a dipole correction, and Gaussian smearing of 0.02 eV, extrapolated to zero. Slabs and gases were relaxed in r²SCAN+rVV10. RPBE, rev-vdW-DF2 and HSE06 are single points on the r²SCAN+rVV10 structures and lattice, and of those only rev-vdW-DF2 has dispersion. The cell keeps the untreated lattice, so a modified layer can be strained. Energies have no zero-point, thermal or spin–orbit terms, and none is a barrier. Each slab's energy had a search for lower electronic states, spin-polarised ones included (a lighter one in HSE06). Each gas is the lowest of a few shapes, in each functional's own lowest spin, which needn't be the measured ground state.", "starting_surface": "Mg₄₈O₄₈, over 140.8 Å². The slab was cut from the bulk crystal, with 3 planes, of which the lowest is held. Its back is bare and relaxed.", "search": "Basin hopping with short anneals, on the learned potentials PET-MAD-XS and PET-MAD-S (1.6), which have no spin, tried 27,425 structures, with the added atoms on the surface, in its bonds and beneath it. From the lowest, 200 more were tried on another learned potential. The surface's own atoms could move, but none was added or lost beyond the exchange, which fixes only the net composition. A structure didn't count if a molecule had come off, if two like added atoms had bonded, if one lay among the held atoms, or if it stood over 6 Å above the starting top. DFT calculated 16 of them and relaxed 1, with PET-MAD-S choosing the optimiser's steps. The lowest in this cell needn't be the real surface's form, nor one that it can reach.", "known_errors": "This surface's values haven't been checked against measurements. On elemental metals, r²SCAN+rVV10 overbound 14 measured adatoms by a mean 12% of their bonds (0.41 eV), and RPBE erred by 5%. Against nine measured enthalpies of reactions among main-group gases, the bare electronic energies were off by a mean 2% (0.16 eV) in r²SCAN+rVV10, 8% in RPBE, 5% in rev-vdW-DF2 and 2% in HSE06. Against four of tungsten's fluorides, which also lack spin–orbit coupling, r²SCAN+rVV10 overbound by a mean 7% (0.9 eV). Removal energies haven't been checked against measurements, and aren't etch rates. They can jump by several eV between coverages, with how well the hole heals. Of about 1,600 whose remaining atoms another calculation also reached, a fifth were over 10% lower with the rest in its lowest known form. RPBE's removal energies can be far below the others'. In one test each on Si, TiN and HfO₂, relaxing the slabs in RPBE at its own volume raised them by 1, 5 and 19% (up to 0.65 eV), which closed under a fifth of that difference. A second search, twice as hard and from another seed, ended over 0.05 eV a cell above or below the first in 3 of 78 plain overlayers, and in 33 of 76 rebuilt layers. Those 33 differed by a median 3% of the mean reaction energy (0.04 eV), and four by over 10%. On the same structures and one k-point, VASP differed from our DFT code by a mean 0.7% in both 173 reaction energies (0.01 eV) and 100 removal energies (0.03 eV). Lower structures can still have been missed. A rebuilt layer's shift of levels depends on the structure that its search ended in, which all the methods share. In 76 such layers a second search moved it by a mean 22% (0.24 eV) in r²SCAN+rVV10, and by up to 2 eV, with a change of sign. It moved 78 plain overlayers' shifts by a mean 4%, and seven of those by 0.05 to 0.5 eV.", "lowest_structure_in_r²SCAN+rVV10": "Back bonds broken in the cell, besides those of the atoms that were exchanged: 4. Added atoms that lie beneath a neighbour: 0. Atoms other than H, N, O, S and halogens that lie over 1.2 Å from the starting places that they best match: 4 Mg (up to 5.1 Å; 4 lifted by over 1.5 Å, and at most 2.1). New bonds among the surface's own atoms: 4 Mg–O.", "reaction_energies_eV (negative is downhill)": [{"reaction": "O(surface) + 2 HF(g) → 2 F(surface) + H₂O(g)", "mean_from_the_starting_surface": {"r²SCAN+rVV10": -2.39, "RPBE": -2.02, "rev-vdW-DF2": -2.17, "HSE06": -2.2}, "methods_on_its_sign": "they agree", "mean_from_8_to_12_in_the_cell": {"r²SCAN+rVV10": -2.36, "RPBE": -2.14, "rev-vdW-DF2": -2.23, "HSE06": -2.15}}, {"reaction": "O(surface) + F₂(g) → 2 F(surface) + 1/2 O₂(g)", "mean_from_the_starting_surface": {"r²SCAN+rVV10": -5.53, "RPBE": -5.05, "rev-vdW-DF2": -5.17, "HSE06": -5.4}, "methods_on_its_sign": "they agree"}], "taking_off_an_atom": {"about": "The energy to take one atom of the surface into the gas, alone or with ligands from within 5 Å. PET-MAD-S ranked up to 12 unlike atoms that have enough within that reach, mostly with only their own and the nearest others, and DFT relaxed what the easiest of those left behind. That had no further search, so each value is an upper bound on its reaction's energy in this cell. A lone atom was taken from a modified site. Bonds and moves are net changes, since a like atom can drop into the hole. Only these products were tried.", "from_this_surface": [{"leaves_as": "MgF₂(g)", "its_unpaired_electrons_in_r²SCAN+rVV10": 0, "energy_eV": {"r²SCAN+rVV10": 4.95, "RPBE": 3.6, "rev-vdW-DF2": 4.38, "HSE06": 4.35}, "methods_on_the_sign": "they agree", "bonds_cut": {"Mg–F": 4, "Mg–O": 1}, "its_ligands": "It had 2 of its 2 ligands already.", "atoms_tried": 3, "largest_move_of_the_rest_Å": 0.25}]}, "the_modified_layer": {"about": "All in r²SCAN+rVV10, as means over each group. For the surface's own atoms, two numbers are the values before and after the modification. Bonds are judged by distance. A back bond joins two of the starting surface's atoms, other than H and terminal groups, and counts as broken once it's 25% longer or another atom has gone into it. ICOHP (more negative for a stronger covalent bond, and not a bond energy) and the bond order ICOBI come from our DFT code's own, still provisional projection, and compare only between bonds of the same elements. Bader's charges are left out where their basins are in doubt. Löwdin's depend on the projection, and show only trends.", "added_atoms": [{"atoms": "8 F, bonded to 4 Mg", "height_over_those_Å": 0.37, "Bader_charge_e": -0.93, "Löwdin_charge_e": -0.77, "F–Mg": {"length_Å": 2.076, "range_Å": [2.01, 2.12], "ICOHP_eV": -1.02, "ICOBI": 0.08}}, {"atoms": "8 F, bonded to 2 Mg", "height_over_those_Å": 0.89, "Bader_charge_e": -0.89, "Löwdin_charge_e": -0.8, "F–Mg": {"length_Å": 1.891, "ICOHP_eV": -1.53, "ICOBI": 0.14}}, {"atoms": "8 F, bonded to 3 Mg", "height_over_those_Å": 0.56, "Bader_charge_e": -0.91, "Löwdin_charge_e": -0.78, "F–Mg": {"length_Å": 2.022, "range_Å": [1.96, 2.1], "ICOHP_eV": -1.21, "ICOBI": 0.1}}], "lowest_and_highest_added_atom_over_the_starting_top_Å": [-0.12, 1.97], "mean_distance_to_the_nearest_like_added_atom_Å": {"F": 2.87}, "the_surface's_atoms": [{"atoms": "12 Mg, bonded to 1 F of the added atoms", "rise_Å": -0.03, "Bader_charge_e": [1.74, 1.75], "change_of_Löwdin_charge_e": 0.02, "back_bonds_an_atom": {"before": 6.0, "kept": 5.0, "lost_in_the_exchange": 1.0}, "kept_back_bonds": {"to": "O", "length_Å": [2.102, 2.097], "ICOHP_eV": [-1.41, -1.45], "ICOBI": [0.145, 0.152]}}, {"atoms": "4 Mg, bonded to 3 F of the added atoms", "rise_Å": 0.02, "Bader_charge_e": [1.74, 1.76], "change_of_Löwdin_charge_e": 0.02, "back_bonds_an_atom": {"before": 5.0, "kept": 3.0, "lost_in_the_exchange": 2.0}, "kept_back_bonds": {"to": "O", "length_Å": [2.092, 2.088], "ICOHP_eV": [-1.34, -1.44], "ICOBI": [0.156, 0.153]}}, {"atoms": "8 Mg, bonded to 4 F of the added atoms", "rise_Å": 0.15, "Bader_charge_e": [1.74, 1.78], "change_of_Löwdin_charge_e": 0.07, "back_bonds_an_atom": {"before": 5.0, "kept": 2.0, "lost_in_the_exchange": 3.0}, "kept_back_bonds": {"to": "O", "length_Å": [2.09, 2.2], "ICOHP_eV": [-1.3, -1.13], "ICOBI": [0.148, 0.132]}}, {"atoms": "4 lifted Mg, bonded to 4 F of the added atoms", "rise_Å": 2.09, "Bader_charge_e": [1.74, 1.79], "change_of_Löwdin_charge_e": 0.12, "back_bonds_an_atom": {"before": 5.0, "kept": 0.0, "broken": 1.0, "lost_in_the_exchange": 4.0, "new": {"O": 1.0}}}], "broken_back_bonds_in_the_cell": 4}, "levels_eV": {"about": "The edges are the highest filled and lowest empty levels on the mesh, from the vacuum over the top face. The whole slab's are often states of its untreated back, so the upper half's take only levels with a third or more of their weight above about the starting slab's middle, and can jump by 1 eV or more as a level crosses that share. They are a thin slab's, which may be surface states, and aren't the bulk's ionisation energy or electron affinity.", "edges": {"r²SCAN+rVV10": {"before": {"whole_slab": [-5.46, -1.36], "upper_half": [-5.46, -1.36]}, "after": {"whole_slab": [-7.06, -2.79], "upper_half": [-7.44, -1.34]}}, "HSE06": {"before": {"whole_slab": [-6.11, -1.23], "upper_half": [-6.11, -1.23]}, "after": {"whole_slab": [-7.89, -2.84], "upper_half": [-8.29, -1.41]}}}, "rise_of_the_vacuum_level_over_the_held_atoms'_potential": {"r²SCAN+rVV10": 1.59, "RPBE": 1.58, "rev-vdW-DF2": 1.49, "HSE06": 1.76}}, "other_structures": {"others_that_r²SCAN+rVV10_relaxed_to_within_0.01_to_0.2_eV_a_cell": 0}, "structure": {"about": "Relaxed in r²SCAN+rVV10, in Cartesian Å, and without its 32 deepest atoms.", "cell": [[11.866, 0.0, 0.0], [0.0, 11.866, 0.0], [0.0, 0.0, 24.0]], "added": ["F 9.03 5.78 8.22", "F 3.10 11.71 8.22", "F 6.06 2.81 8.22", "F 0.13 8.74 8.22", "F 11.70 3.11 8.22", "F 5.77 9.04 8.22", "F 2.80 6.07 8.22", "F 8.73 0.14 8.22", "F 11.85 5.93 8.18", "F 2.95 8.89 8.18", "F 5.91 11.86 8.18", "F 8.88 2.96 8.18", "F 10.36 10.38 6.14", "F 1.46 1.48 6.14", "F 4.43 4.44 6.14", "F 7.40 7.41 6.14", "F 10.42 7.35 6.13", "F 1.53 10.31 6.13", "F 4.49 1.42 6.13", "F 7.46 4.38 6.13", "F 10.30 1.54 6.13", "F 1.40 4.50 6.13", "F 4.37 7.47 6.13", "F 7.34 10.44 6.13"], "others": ["Mg 10.36 4.44 8.29", "Mg 1.46 7.41 8.29", "Mg 4.43 10.37 8.29", "Mg 7.40 1.47 8.29", "Mg 5.81 3.06 6.36", "Mg 8.78 6.02 6.36", "Mg 11.75 8.99 6.36", "Mg 2.85 0.09 6.36", "Mg 6.01 8.79 6.36", "Mg 8.98 11.76 6.36", "Mg 0.08 2.86 6.36", "Mg 3.05 5.83 6.36", "O 1.46 7.41 6.24", "O 4.43 10.38 6.24", "O 7.40 1.48 6.24", "O 10.36 4.44 6.24", "Mg 8.88 2.96 6.22", "Mg 11.85 5.93 6.22", "Mg 2.95 8.89 6.22", "Mg 5.91 11.86 6.22", "O 11.83 8.90 4.20", "O 2.93 0.01 4.20", "O 5.90 2.97 4.20", "O 8.87 5.94 4.20", "O 11.86 2.95 4.20", "O 2.96 5.91 4.20", "O 5.93 8.88 4.20", "O 8.89 11.85 4.20", "Mg 1.46 7.41 4.16", "Mg 4.43 10.38 4.16", "Mg 7.40 1.48 4.16", "Mg 10.36 4.44 4.16", "O 11.85 5.93 4.15", "O 2.95 8.89 4.15", "O 5.91 11.86 4.15", "O 8.88 2.96 4.15", "Mg 1.46 1.48 4.11", "Mg 4.43 4.44 4.11", "Mg 7.40 7.41 4.11", "Mg 10.36 10.38 4.11", "Mg 7.35 4.49 4.09", "Mg 1.41 10.43 4.09", "Mg 4.38 1.53 4.09", "Mg 10.31 7.46 4.09", "Mg 4.48 7.36 4.09", "Mg 7.45 10.32 4.09", "Mg 1.52 4.39 4.09", "Mg 10.41 1.43 4.09", "O 11.85 11.86 4.03", "O 8.88 8.89 4.03", "O 2.95 2.96 4.03", "O 5.91 5.93 4.03"]}, "run_times": ["r²SCAN+rVV10 relaxation of the starting surface in our DFT code, with other functionals' single points (96 atoms): 592 s on 16 vCPUs (AMD EPYC).", "r²SCAN+rVV10 relaxations of a gas in our DFT code, with other functionals' single points, 5 runs (2 to 3 atoms): 143 to 1,851 s each on 8 vCPUs (AMD EPYC, Intel Xeon).", "relaxations with the treatment undone, on the learned potential PET-MAD-S (1.6): 93 s on 16 vCPUs (Intel Xeon).", "HSE06 single points in our DFT code, from r²SCAN+rVV10's states, 2 runs (96 to 108 atoms): 1,001 to 1,850 s each on 32 vCPUs (AMD EPYC 9755, Intel Xeon).", "basin hopping on the learned potentials PET-MAD-XS and PET-MAD-S (1.6), 2 runs (108 atoms): 3,493 to 3,526 s each on 16 vCPUs (AMD EPYC).", "random changes to structures, with no calculation: 6 s on 4 vCPUs (Intel Xeon).", "relaxations with a learned potential, and not DFT (108 atoms): 22 s on one shared H100.", "r²SCAN+rVV10 relaxations of a coverage's candidates in our DFT code, with other functionals' single points (108 atoms): 1,473 s on 16 vCPUs (Intel Xeon 6975P-C).", "r²SCAN+rVV10 relaxations of the surfaces that products leave behind, in our DFT code, with other functionals' single points (105 atoms): 562 s on 16 vCPUs (Intel Xeon)."]}